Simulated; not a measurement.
{"formula": "Ca4ZnFe3Si8O24", "space_group": "P2", "property": "effective masses", "method": {"name": "r²SCAN+U without spin–orbit coupling or phonons, as the bare bands' conductivity masses, averaged over each edge's carriers at 300 K", "program": "The DFT code and BoltzTraP2 26.3.1"}, "notes": ["A carrier's mass is the harmonic mean over directions.", "The distance to the next band is the least at one k-point, among the states within 0.1 eV of the edge.", "A density-of-states mass is that of one band with both spins which would hold as many carriers.", "The moments are held in their order, which a real crystal may have lost at 300 K. Another order, even of nearly the same energy, can halve or double a heavy mass.", "Values are capped at 50 mₑ. A heavier mass is only rough, and the interpolation's noise can make it far too light.", "The calculated cell is nearly 2 copies of a smaller one. That folds the bands, so the next band can be the same one, brought from another wavevector.", "These masses can depend strongly on the U, and with the same U two codes differed by a quarter in one of our tests. Real carriers in such a crystal may hop as small polarons, which are left out.", "The remaining notes are on the crystal's structure and ground state.", "In our tests on oxides, the gap in r²SCAN with a U missed measured ones by 0.5 eV on average, and was about as often too wide as too narrow.", "r²SCAN+U can choose the wrong magnetic order, or give one to a crystal that really has none."], "caution": "Some of these results are doubtful; see the notes after them.", "structure": {"cell": {"a": 5.258, "b": 9.012, "c": 9.837, "beta": 104.99}, "sites": [["Ca", "1a", 0, 0, 0], ["Ca", "1b", 0, 0.4975, 0.5], ["Ca", "1c", 0.5, 0.5982, 0], ["Ca", "1d", 0.5, 0.0982, 0.5], ["Zn", "1a", 0, 0.3917, 0], ["Fe", "1b", 0, 0.8892, 0.5], ["Fe", "1c", 0.5, 0.2059, 0], ["Fe", "1d", 0.5, 0.7064, 0.5], ["Si", "2e", 0.0144, 0.7035, 0.2115], ["Si", "2e", 0.0182, 0.2064, 0.7127], ["Si", "2e", 0.4802, 0.3909, 0.2869], ["Si", "2e", 0.4855, 0.8892, 0.7884], ["O", "2e", 0.0729, 0.0522, 0.363], ["O", "2e", 0.0766, 0.5487, 0.8631], ["O", "2e", 0.0952, 0.706, 0.3802], ["O", "2e", 0.0971, 0.2095, 0.8813], ["O", "2e", 0.2425, 0.3185, 0.3505], ["O", "2e", 0.2472, 0.8153, 0.8505], ["O", "2e", 0.253, 0.7774, 0.1495], ["O", "2e", 0.2591, 0.2785, 0.6513], ["O", "2e", 0.3955, 0.3891, 0.1177], ["O", "2e", 0.4048, 0.889, 0.6197], ["O", "2e", 0.4253, 0.0434, 0.1359], ["O", "2e", 0.4268, 0.5447, 0.6375]], "relaxed_in": "r²SCAN+U (U = 2.5 eV on Fe)", "starting_structure": "a calculated one from the Materials Project"}, "values": {"electron_mass_mₑ": 0.53, "electron_masses_by_direction_mₑ": {"at 15° from [10−1]": 0.51, "along b": 0.53, "at 19° from [101]": 0.54}, "electron_density_of_states_mass_mₑ": 0.34, "effective_density_of_conduction_states_at_300_K_per_cm3": 4.9e+18, "distance_to_the_next_conduction_band_of_its_spin_eV": 0.1, "distance_to_the_conduction_bottom_of_the_other_spin_eV": 0.05, "hole_mass_mₑ": 17, "hole_masses_by_direction_mₑ": {"along a": 5.9, "along b": "over 50", "normal to the ab plane": "over 50"}, "hole_density_of_states_mass_mₑ": 7.0, "effective_density_of_valence_states_at_300_K_per_cm3": 4.6e+20, "distance_to_the_next_valence_band_of_its_spin_eV": 0.14, "distance_to_the_valence_top_of_the_other_spin_eV": 0.11}, "ground_state": {"method": "r²SCAN+U", "program": "dft", "energy_above_hull_meV_per_atom": 3, "magnetic_order": "ferrimagnetic", "kind_of_order_is_decided_in_this_method": false}, "notes_on_the_results": {"notes": ["Holes: 5.87 mₑ along a, 92 along b and 2300 normal to the ab plane, with a harmonic mean of 16.5. Their density-of-states mass, that of one band with both spins which would hold as many carriers as all their valleys do, is 7.00 mₑ. At the edge's own wavevector, the next band of its spin lies 0.28 eV lower. Among the states within 0.1 eV of the edge, that vertical distance falls to about 0.14 eV. The other spin's edge lies about 0.11 eV lower.", "The remaining notes are on the crystal's structure and ground state.", "The magnetic order is undecided, since the lowest states are too close to rank with confidence."], "on_the_method": {"known_error": "We have no test on magnets or on bands as narrow as its holes', whose masses depend strongly on the functional and the U, and whose real carriers often hop as small polarons."}}, "run_times": {"this_property": ["r²SCAN+U single point with band energies, 5 runs (40 atoms, 84 k-points, spin-polarised): from 1.7 min (bands at 44 k-points) to 7.4 min (bands at 320 k-points) on 16 vCPUs (AMD EPYC), summing to 23 min.", "BoltzTraP2, band interpolation and Boltzmann transport (40 atoms, 10 bands, 294 irreducible k-points): 6 s on 4 vCPUs (AMD EPYC).", "Together these used 6.1 vCPU-hours."]}}